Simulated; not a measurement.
{"formula": "FeO(O2)(SO4)", "space_group": "P-1", "property": "band gap", "method": {"name": "HSE06, without phonons or spin–orbit coupling", "program": "dft", "known_error": "In our tests HSE06 and r²SCAN disagreed on which magnets are half-metals, as on Co₂MnSi and Co₂FeSi, and we have no test of one spin's gap against measurement."}, "notes": ["HSE06 exaggerates a metal's splitting of the spins, and can make a half-metal of one that really has no such gap, or no moments.", "The calculation keeps the crystal's symmetry, so it could miss a gap that needs orbitals or charges to order, or atoms to pair.", "The remaining notes are on the crystal's structure and ground state.", "r²SCAN+rVV10 can give a metal moments that are too large, or that the real one lacks, and can choose the wrong order."], "caution": "The crystal's structure or ground state is in some doubt; see the notes after the results.", "structure": {"cell": {"a": 4.385, "b": 5.831, "c": 9.272, "alpha": 97.42, "beta": 91.23, "gamma": 90.45}, "sites": [["Fe", "1a", 0, 0, 0], ["Fe", "1c", 0, 0.5, 0], ["S", "2i", 0.4383, 0.2096, 0.8008], ["O", "2i", 0.0238, 0.2387, 0.4481], ["O", "2i", 0.1579, 0.2651, 0.0814], ["O", "2i", 0.2319, 0.3331, 0.399], ["O", "2i", 0.2501, 0.0052, 0.8322], ["O", "2i", 0.2507, 0.4244, 0.8284], ["O", "2i", 0.3052, 0.7642, 0.0849], ["O", "2i", 0.4513, 0.8248, 0.3432]], "relaxed_in": "r²SCAN+rVV10", "starting_structure": "a calculated one from the Alexandria database"}, "values": {"band_gap_eV": 0.0, "gap_of_one_spin_eV": 2.11}, "ground_state": {"method": "r²SCAN+rVV10", "program": "dft", "energy_above_hull_meV_per_atom": 101, "band_gap_eV": 0.0, "magnetic_order": "ferrimagnetic"}, "notes_on_the_results": {"notes": ["The valence and conduction bands overlap, by at least 0.25 eV.", "It is a half-metal in HSE06: the minority spin has a gap of 2.11 eV, with the Fermi level about 1.6 eV above the gap's lower edge.", "In r²SCAN+rVV10 it is a half-metal too.", "The remaining notes are on the crystal's structure and ground state.", "The crystal's relaxation began in space group P2_1/m with 18 atoms in the primitive cell, and didn't keep that symmetry.", "The crystal's O₂ or O₃ groups have unpaired electrons, which r²SCAN+rVV10 spreads into a band. The superoxides of K, Rb and Cs are really insulators (Kováčik et al., 2012, arXiv:1206.1423), and this crystal may well be one too."]}, "run_times": {"this_property": ["HSE06 single point with band energies, 2 runs (18 atoms, 72 k-points, bands at 9 k-points, spin-polarised): 23 to 24 min each on 16 vCPUs (AMD EPYC).", "PBEsol+U single point, 5 runs (18 atoms, 12 k-points, spin-polarised): 8 to 14 s each on 4 vCPUs, summing to 56 s.", "PBEsol+U search for the lowest filling of the orbitals (18 atoms, 12 k-points, spin-polarised, light settings): 8 s on 4 vCPUs (AMD EPYC).", "Together these used 13 vCPU-hours."]}}